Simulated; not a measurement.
{"material": "amorphous Si₂N₂O", "defect": "interstitial H", "method": "These results are calculated by density functional theory, in the hybrid HSE06 unless a key names another functional. The film is modelled by 6 periodic cells, with no surface, which were chosen from 32 for a low energy, a wide gap and few dangling bonds. First the learned potential PET-MAD-S 1.6 quenched 1 from the melt at about 60 K/ps, with springs to keep hot anions from pairing; learned NEP potentials quenched 5 from the melt at about 4 K/ps and a chosen density, with springs against gas molecules, and the learned PET-MAD-S 1.6 annealed those. r²SCAN then aged each by keeping whichever of over 100 local disturbances lowered it, and r²SCAN+rVV10 relaxed it to zero stress. Plain r²SCAN then relaxed its atoms once more. Each site is a random hollow of a cell. The film only relaxes about the defect, and isn't melted or annealed with it, so an impurity that was there during growth may be bonded otherwise. The search can move the defect by a bond or more, and to another place at each charge. Our plane-wave PAW DFT code relaxed each charge at fixed volume and spin, first in r²SCAN (500 eV) from distorted starts and from the neighbouring charges' structures, and then in HSE06 (450 eV) from the best of those, at the k-point (¼, ¼, ¼), with Γ too for the band edges. Spin–orbit coupling and zero-point motion are left out. Charged cells have Kumagai and Oba's correction, and vertical levels that of Gake et al., both in our own code, with the film's dielectric constants from perturbation theory in r²SCAN, at Γ in one to three of its cells.", "known_error": "In our tests, mostly on vacancies, H and main-group guests in oxides and nitrides, a site's thermodynamic level in HSE06 moved by 0.05 eV in VASP at the same structures (root mean square), by 0.2 in a cell four times as large, and by 0.2 with 60% more starts, which moved a mean of six sites by 0.1. Most hardly moved, and a few by 1 eV or more. Those starts moved HSE06's vertical levels by 0.4 eV, and formation energies in both HSE06 and r²SCAN by 0.2, apart from two sites in Si₃N₄. Where we compared them, HSE06's gaps of such cells lay from about 1.5 eV under measured ones (SiO₂ and AlN) to about 1 over (Nb₂O₅), so whether a level near an edge is in a real film's gap isn't settled.", "check_against_measurements": "We found no measured level of an identified defect in an amorphous nitride. In HSE06, eleven vertical levels in amorphous oxides were 0.9 eV from measured absorption, photoemission and detrapping energies (root mean square), which misses our bar of 0.6, though an absorption also has the attraction that these leave out. The error in a change was 1.2 eV, against 2.1 for predicting none. HSE06's thermodynamic levels in two silicate glasses failed against redox potentials in melts: under 80% of pairs were in order, and changes were worse than predicting none. A melt compensates each charge and these cells don't, and the errors follow the defect's charge, by about 1 eV for each unit.", "definitions": "A level is the Fermi level at which two relaxed charges are equal in energy, whatever barrier lies between them. A vertical level keeps the atoms of its first charge, and has no attraction between electron and hole. Each method's edges are its own highest filled and lowest empty levels of the same cell with nothing added. They can be tail states, and they and the film's own traps can lie on the miscoordinated atoms that a fast quench leaves. U is the level at which a charge gains an electron less that at which it loses one. It is given only at sites where every carrier is on or beside the defect, so its mean needn't be the difference of the mean levels. A carrier counts as spread if under about half of it lies in a sphere of 15 atoms' volume. So small a cell can't hold a shallow, hydrogen-like state. A state with no unpaired electron is spin-restricted. Each method has its own state of each charge, which is the lowest that it found, except that one with a spread carrier has to be 0.7 eV lower to count, and one with a carrier trapped elsewhere 0.5 eV. Charges that weren't tried can be lower, as the film itself can trap further carriers. A bond is any contact within 0.45 Å of the covalent radii's sum that no third atom bridges at over 80°. Formation energies have the Fermi level at the method's own valence edge, and exchange atoms with H₂ molecules. They leave out what the glass itself gained, where undoing the defect shows a gain. An atom's spin or share is that in its Voronoi cell.", "charges_tried": ["+1", "0", "−1"], "site": "4 of 12", "place_angstrom": [6.51, 1.0, 8.64], "the_host_cells_atoms_by_number_of_bonds_in_r2scan": {"N": {"2": 1, "3": 42, "4": 1}, "O": {"2": 21, "3": 1}, "Si": {"4": 43, "5": 1}}, "structure_before_relaxing_made_from_the_r2scan_host": {"lattice_angstrom": [[10.914, -0.054, 0.13], [-0.053, 10.966, 0.241], [0.13, 0.241, 10.804]], "positions_angstrom": {"N1": [7.07, 7.89, 7.65], "N2": [8.35, 8.56, 3.06], "N3": [9.15, 5.31, 3.82], "N4": [4.66, 2.95, 1.29], "N5": [0.16, 7.31, 9.92], "N6": [0.18, 7.77, 3.77], "N7": [9.4, 1.36, 2.13], "N8": [4.72, 7.59, 9.45], "N9": [7.15, 4.11, 5.3], "N10": [1.96, 6.48, 0.44], "N11": [10.13, 6.5, 1.86], "N12": [2.48, 6.41, 8.42], "N13": [0.32, 10.53, 9.38], "N14": [7.04, 9.57, 5.29], "N15": [10.69, 0.41, 7.08], "N16": [4.58, 2.88, 9.33], "N17": [0.65, 8.8, 1.21], "N18": [1.11, 5.06, 3.79], "N19": [4.57, 0.67, 7.57], "N20": [6.7, 1.43, 5.86], "N21": [6.26, 9.37, 9.93], "N22": [10.74, 10.15, 3.73], "N23": [9.74, 8.45, 8.15], "N24": [2.72, 9.41, 2.91], "N25": [6.81, 4.29, 10.28], "N26": [9.08, 0.67, 4.9], "N27": [0.22, 2.04, 4.36], "N28": [8.83, 8.58, 10.92], "N29": [4.14, 2.86, 6.56], "N30": [2.09, 1.67, 8.58], "N31": [4.63, 4.91, 4.65], "N32": [6.81, 4.12, 2.55], "N33": [9.22, 5.74, 6.67], "N34": [9.28, 2.9, 6.58], "N35": [4.42, 7.42, 1.33], "N36": [1.86, 0.17, 0.3], "N37": [9.03, 4.03, 0.93], "N38": [4.16, 11.0, 5.42], "N39": [3.83, 0.69, 2.48], "N40": [4.1, 5.25, 10.42], "N41": [7.07, 0.14, 3.15], "N42": [5.15, 9.08, 3.41], "N43": [2.75, 3.19, 3.56], "N44": [4.99, 5.14, 7.8], "O45": [4.12, 9.87, 0.55], "O46": [9.26, 8.27, 5.68], "O47": [2.71, 5.19, 6.16], "O48": [7.08, 1.91, 0.96], "O49": [8.5, 10.62, 9.13], "O50": [2.2, 10.32, 7.25], "O51": [0.53, 4.55, 7.42], "O52": [0.39, 3.21, 2.02], "O53": [0.66, 7.03, 6.59], "O54": [3.16, 6.91, 3.8], "O55": [2.4, 3.08, 10.89], "O56": [7.64, 10.5, 0.95], "O57": [7.62, 6.35, 1.67], "O58": [9.33, 3.99, 8.99], "O59": [6.92, 3.19, 7.84], "O60": [5.27, 2.46, 3.88], "O61": [7.24, 6.82, 5.12], "O62": [8.61, 6.26, 9.69], "O63": [4.64, 9.01, 7.33], "O64": [10.91, 2.27, 10.65], "O65": [2.31, 8.95, 9.78], "O66": [3.49, 5.1, 2.18], "Si67": [10.14, 1.57, 5.9], "Si68": [4.92, 8.69, 10.79], "Si69": [10.18, 0.81, 3.57], "Si70": [3.12, 10.66, 1.51], "Si71": [9.83, 4.28, 7.47], "Si72": [10.1, 2.67, 1.21], "Si73": [4.06, 10.4, 3.85], "Si74": [8.49, 4.71, 10.17], "Si75": [4.24, 4.56, 6.29], "Si76": [7.34, 8.14, 6.09], "Si77": [5.95, 3.99, 4.05], "Si78": [0.45, 7.12, 0.78], "Si79": [3.76, 2.05, 8.1], "Si80": [3.02, 5.13, 3.75], "Si81": [7.46, 0.29, 4.84], "Si82": [9.49, 7.61, 9.65], "Si83": [1.08, 3.31, 3.5], "Si84": [1.27, 9.93, 10.63], "Si85": [4.96, 1.43, 6.0], "Si86": [6.85, 9.4, 3.58], "Si87": [3.91, 3.59, 10.72], "Si88": [3.82, 10.33, 7.02], "Si89": [7.53, 2.85, 6.39], "Si90": [4.01, 2.37, 2.79], "Si91": [1.83, 7.37, 9.63], "Si92": [4.12, 6.09, 8.93], "Si93": [8.19, 5.49, 5.26], "Si94": [9.91, 10.19, 8.44], "Si95": [7.82, 0.76, 1.75], "Si96": [9.74, 8.76, 4.12], "Si97": [0.96, 9.08, 2.88], "Si98": [5.79, 8.5, 8.45], "Si99": [8.3, 4.97, 2.28], "Si100": [8.69, 7.56, 1.66], "Si101": [5.88, 3.93, 8.82], "Si102": [3.5, 6.02, 0.91], "Si103": [1.57, 5.78, 7.13], "Si104": [6.31, 3.32, 1.07], "Si105": [1.55, 1.88, 10.25], "Si106": [3.93, 7.98, 2.88], "Si107": [10.0, 7.32, 6.88], "Si108": [7.79, 9.88, 10.4], "Si109": [1.26, 0.34, 7.84], "Si110": [10.73, 6.05, 3.49], "H111": [6.51, 1.0, 8.64]}}, "gap_in_hse06_ev": 4.78, "gap_in_r2scan_ev": 3.81, "levels": [{"charges": "+1/0", "above_valence_edge_in_hse06_ev": 3.76, "below_conduction_edge_in_hse06_ev": 1.01, "above_valence_edge_in_r2scan_ev": 3.02, "notes_on_hse06": ["Here the spin changes on the atoms beside the H, and hardly on the H itself."]}, {"charges": "0/−1", "above_valence_edge_in_hse06_ev": 3.02, "below_conduction_edge_in_hse06_ev": 1.76, "above_valence_edge_in_r2scan_ev": 2.33, "notes_on_hse06": ["Here the spin changes on the atoms beside the H, and hardly on the H itself."]}, {"charges": "+1/−1", "above_valence_edge_in_hse06_ev": 3.39, "below_conduction_edge_in_hse06_ev": 1.39, "above_valence_edge_in_r2scan_ev": 2.67}], "vertical_levels": [{"from_charge": "0", "to_charge": "+1", "above_valence_edge_in_hse06_ev": 1.43, "below_conduction_edge_in_hse06_ev": 3.35}], "u_by_charge_in_hse06_ev": {"0": -0.74}, "states_in_hse06": [{"charge": "+1", "unpaired_electrons": 0, "carriers": "on or beside the defect", "lowest_of_the_charges_tried_at_fermi_levels": "below 3.39 eV", "formation_energy_in_hse06_ev": -2.6, "formation_energy_in_r2scan_ev": -1.93, "correction_included_in_hse06_ev": 0.29, "bonds_of_the_added_H": "N at 1.01 Å", "unpaired_electrons_tried_in_either_method": [0], "starts": {"HSE06": 1, "r²SCAN": 21}, "largest_force_ev_per_angstrom": 0.015, "relaxed_positions_of_atoms_that_moved_over_0.15_angstrom": {"O60": [5.2, 2.43, 4.01], "Si85": [4.98, 1.6, 5.69], "H111": [5.43, 0.47, 8.18]}}, {"charge": "0", "unpaired_electrons": 1, "carriers": "on or beside the defect", "formation_energy_in_hse06_ev": 1.17, "formation_energy_in_r2scan_ev": 1.09, "bonds_of_the_added_H": "N at 1.02 Å", "atoms_with_most_spin": [{"atom": "Si68", "spin": 0.53, "from_the_added_atom_angstrom": 2.6, "bonds": "O at 1.71, N at 1.75, N at 1.81, N at 2.00 Å"}], "other_minima": [{"uncorrected_energy_over_this_in_hse06_ev": -0.41, "unpaired_electrons": 1, "carriers": "some trapped elsewhere in the film"}], "unpaired_electrons_tried_in_either_method": [1], "starts": {"HSE06": 2, "r²SCAN": 23}, "largest_force_ev_per_angstrom": 0.032, "relaxed_positions_of_atoms_that_moved_over_0.15_angstrom": {"N8": [4.94, 7.61, 9.56], "N21": [6.21, 9.73, 9.69], "N35": [4.26, 7.4, 1.41], "Si68": [5.18, 8.65, 11.02], "H111": [5.84, -0.32, 9.28]}}, {"charge": "−1", "unpaired_electrons": 0, "lowest_of_the_charges_tried_at_fermi_levels": "above 3.39 eV", "formation_energy_in_hse06_ev": 4.19, "formation_energy_in_r2scan_ev": 3.41, "correction_included_in_hse06_ev": 0.18, "bonds_of_the_added_H": "Si at 1.46 Å", "unpaired_electrons_tried_in_either_method": [0], "starts": {"HSE06": 1, "r²SCAN": 16}, "largest_force_ev_per_angstrom": 0.007, "relaxed_positions_of_atoms_that_moved_over_0.15_angstrom": {"N28": [9.0, 8.59, 11.02], "O49": [8.44, 10.77, 8.96], "Si108": [7.23, 10.76, 10.08], "H111": [6.59, 1.06, 9.59]}}]}